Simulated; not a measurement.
{"formula": "SnF2", "space_group": "P2_12_12_1", "property": "electric field gradients and quadrupole couplings", "method": {"name": "r²SCAN", "program": "dft", "known_error": "In our tests on 74 crystals, 83 quadrupole couplings of various elements lay typically 10% from the measured ones, and within 25% four times in five, though small ones can be far off."}, "notes": ["The gradients are for atoms at rest. Vzz is the tensor's principal value of largest size. A site's number counts its element's sites in the structure's order.", "Spin–orbit coupling is left out, which can move the gradients at and beside Sn. In our tests it moved some heavy elements' by next to nothing, and Bi's in Bi₂Se₃ by over half.", "The remaining notes are on the crystal's structure and ground state.", "The gap of a halide in r²SCAN is typically 25 to 35% too narrow, by our tests."], "structure": {"cell": {"a": 4.939, "b": 5.167, "c": 8.584}, "sites": [["Sn", "4a", 0.2445, -0.0006, 0.3773], ["F", "4a", 0.0441, 0.6249, 0.4698], ["F", "4a", 0.1036, 0.2633, 0.7159]], "relaxed_in": "r²SCAN", "starting_structure": "a calculated one from the Materials Project"}, "values": {"sites": {"Sn": {"Vzz_1e21_V_per_m2": -22.1, "asymmetry": 0.18}, "F1": {"Vzz_1e21_V_per_m2": 9.49, "asymmetry": 0.18, "Vzz_axis": "at 13° to its shortest bond (to Sn)"}, "F2": {"Vzz_1e21_V_per_m2": 10.0, "asymmetry": 0.21, "Vzz_axis": "towards a neighbouring Sn"}}}, "ground_state": {"method": "r²SCAN", "program": "dft", "energy_above_hull_meV_per_atom": 0, "magnetic_order": "none"}, "notes_on_the_results": {"notes": ["By Löwdin's projections, F1's p orbital along the axis of Vzz holds 1.77 electrons, and the two across it 1.93 each on average; F2's p orbital along the axis of Vzz holds 1.76 electrons, and the two across it 1.94 each on average. These counts move charge from anions to cations, so they compare only between sites with like neighbours, and to about 0.03 electron. So small an imbalance says little about the gradient."]}, "run_times": {"this_property": ["r²SCAN single point with electric field gradients (12 atoms, 180 k-points): 13 s on 4 vCPUs (AMD EPYC).", "r²SCAN single point (12 atoms, 180 k-points): 19 s on 4 vCPUs (AMD EPYC).", "Together these used 2.1 vCPU-minutes."]}}